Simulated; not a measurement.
{"formula": "CuIrS4", "space_group": "P2_1/c", "property": "orbital make-up of the electronic states", "method": {"name": "r²SCAN, with Löwdin's projections of the states", "program": "our DFT code", "known_error": "In our tests on 61 crystals, our DFT code and VASP agreed within 0.05 eV on a centre and 1 point on a share nine times in ten, but another choice of orbitals often changes a share by 10 to 60% of itself, and typically moves a centre by 0.1 eV, or by 0.3 for an early metal's d and 0.7 for a metal's p."}, "notes": ["Our DFT code projects the states on free atoms' orbitals, made orthogonal by Löwdin's method, and our own script averages over energy, so counts and shares are approximate.", "A shell's centre is the mean energy of the middle 80% of its filled states, over all its element's atoms, and its marks are the means around their 10% and 90% points. Its count includes its share of the bonds, so a formally empty shell has one too.", "Energies are from the Fermi level, and states are counted down to −12 eV, or −17 for S 3p. A shell may have gaps between its marks, so its centre is a mean and needn't be a level. Weight in a distant band can pull a mark far out, and the centre too.", "Densities of states are of both spins, and are converged to about 5%, except beside narrow peaks and in dips. Those at the Fermi level are averaged over about 0.1 eV, so beside a steep edge they take in its tail.", "The rest of the states lies in shells that aren't named, such as most elements' outer s, or in no orbital, as between the atoms. Most metals' empty p shells aren't projected on, so their neighbours' counts and shares take in part of that weight.", "These states are calculated without spin–orbit coupling, which would split Ir 5d.", "The remaining notes are on the crystal's structure and ground state.", "r²SCAN puts Cu's and Ag's filled d levels too high, so such a compound's gap is typically 0.6 to 1.1 eV too narrow, and can close."], "values": {"filled_shells": {"Cu 3d": {"electrons_per_atom": 9.7, "centre_eV": -2.82, "lower_mark_eV": -4.6, "upper_mark_eV": -1.3}, "Ir 5d": {"electrons_per_atom": 7.6, "centre_eV": -4.6, "lower_mark_eV": -7.7, "upper_mark_eV": -2.6}, "S 3p": {"electrons_per_atom": 4.3, "centre_eV": -5.8, "lower_mark_eV": -8.7, "upper_mark_eV": -2.2}}, "states_at_the_fermi_level_per_eV_per_atom": 0.2, "mean_states_per_eV_per_atom_in_ranges_from_the_fermi_level": {"−1.5 to 0 eV": 0.38, "−0.3 to 0 eV": 0.14, "0 to 0.3 eV": 0.36, "0 to 1.5 eV": 0.58}, "shares_at_the_fermi_level_percent": {"S 3p": 56, "Ir 5d": 22, "Cu 3d": 10, "the rest": 12}, "states_at_the_fermi_level_per_eV_per_atom_of_its_element": {"Cu 3d": 0.12, "Ir 5d": 0.26, "S 3p": 0.17}}, "structure": {"cell": {"a": 5.797, "b": 5.716, "c": 5.707, "beta": 91}, "sites": [["Cu", "2a", 0, 0, 0], ["Ir", "2d", 0.5, 0, 0.5], ["S", "4e", 0.1094, 0.1009, 0.3954], ["S", "4e", 0.397, 0.6158, 0.3833]], "relaxed_in": "r²SCAN", "starting_structure": "a calculated one from the Alexandria database"}, "ground_state": {"method": "r²SCAN", "program": "our DFT code", "energy_above_hull_meV_per_atom": 55, "magnetic_order": "none"}, "notes_on_the_results": {"notes": ["Within 1.5 eV of the Fermi level the density of states, per eV and atom and averaged over about 0.1 eV, is highest (0.79) at −1.30 eV. It stays above half of that from −1.63 to −0.83 eV, which reaches beyond those 1.5 eV. Within 1.5 eV of the Fermi level it is lowest (0.12) at −0.30 eV."]}, "run_times": {"this_property": ["Our DFT code, r²SCAN single point with density of states (12 atoms, 6×6×6 k-mesh, 12×12×12 k-mesh for the density of states): 39 s on 16 vCPUs (AMD EPYC)."]}}